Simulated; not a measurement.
{"formula": "LiHo3Ge2O8F2", "space_group": "C2/c", "property": "band gap", "method": {"name": "HSE06, without phonons or spin–orbit coupling", "program": "our DFT code"}, "notes": ["Real 4f levels can lie within the gap, and absorb light below it.", "The remaining notes are on the crystal's structure and ground state.", "Ho is calculated as trivalent, with its 4f electrons held in the core, so their moment and levels are left out. Its PAW file is pslibrary's, regenerated with an added f projector that was set by agreement with VASP."], "structure": {"cell": {"a": 17.533, "b": 5.04, "c": 11.574, "beta": 130.71}, "sites": [["Li", "4c", 0.25, 0.25, 0], ["Ho", "4e", 0, 0.7104, 0.25], ["Ho", "8f", 0.1212, 0.2939, 0.1496], ["Ge", "8f", 0.1455, 0.2645, 0.4901], ["O", "8f", 0.0329, 0.4229, 0.4283], ["O", "8f", 0.1321, 0.0796, 0.9756], ["O", "8f", 0.1556, 0.4313, 0.3665], ["O", "8f", 0.2285, 0.4055, 0.6712], ["F", "8f", 0.0701, 0.0929, 0.6676]], "relaxed_in": "r²SCAN", "starting_structure": "a measured one from the Crystallography Open Database"}, "values": {"band_gap_eV": 6.18, "gap_type": "direct", "valence_top_at": "Γ", "conduction_bottom_at": "Γ", "least_direct_gap_eV": 6.18}, "ground_state": {"method": "r²SCAN", "program": "our DFT code", "energy_above_hull_meV_per_atom": 7, "band_gap_eV": 5.06, "magnetic_order_without_4f_moments": "none"}, "notes_on_the_results": {"on_the_method": {"known_error": "In our tests on 19 crystals other than halides to which it gave over 6 eV, HSE06 missed the measured gap, mostly an edge of absorption, by 0.65 eV on average, and was usually too narrow."}}, "run_times": {"this_property": ["Our DFT code, HSE06 single point with band energies (32 atoms, 24 k-points, bands at 3 k-points): 4.7 min on 16 vCPUs (AMD EPYC)."]}}